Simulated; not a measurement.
{"formula": "NaLi2PuBr8", "space_group": "P-1", "property": "magnetic ground state among collinear orders", "method": {"name": "r²SCAN+rVV10", "program": "dft", "known_error": "On compounds of Ce, Yb and the actinides in our tests, it told rightly whether a magnet has a net moment or is an antiferromagnet in 29 of 41, and gave moments to 30 of 43 that have no magnetic order."}, "notes": ["The moments are spins alone, and a site's is that within a sphere whose radius is about 0.4 of its atom's shortest bond.", "A label such as Br1 counts that element's sites, in the structure's order.", "The values with spin–orbit coupling rest on a further run, with no atom moved and the spins started along c. All the others leave it out. A small change in an actinide's spin doesn't show that the coupling matters little.", "A partly filled 5f shell has several states in r²SCAN, and a calculation can end in one that is up to 0.1 eV per atom above the lowest, with another gap and another ranking of the magnetic orders.", "The moments on plutonium are the spins alone, without the orbital moment, which opposes the spin and is usually as large or larger. The real moments on plutonium, and their order, may be quite different, or they may vanish.", "r²SCAN puts the filled 5f levels of plutonium too high and the empty ones too low, so the real gap may be much wider than r²SCAN's, as it was by 1.5 to 2 eV in our tests of three dioxides."], "caution": "Some of these results are doubtful; see the notes after them.", "values": {"magnetic_order": "antiferromagnetic", "kind_of_order_is_decided_in_this_method": true, "net_moment_μB_per_formula_unit": 0.0, "site_moments_μB": {"Pu": [3.59, -3.59], "Br1": [0.06, -0.06], "Br2": [0.12, -0.12], "Br3": [0.09, -0.09]}, "with_spin_orbit": {"sizes_of_spin_moments_μB": {"Pu": 3.33}}, "without_it_on_the_same_k_points": {"sizes_of_spin_moments_μB": {"Pu": 3.59}}, "list_of_orders": [{"order": "the ground state's order (spins opposed in all of the Pu–Pu pairs at 6.66 Å, none at 6.75 Å and none at 8.47 Å)", "energy_meV_per_magnetic_atom": -2.2}, {"order": "spins opposed in all of the Pu–Pu pairs at 6.66 Å, all at 6.75 Å and none at 8.47 Å", "energy_meV_per_magnetic_atom": -1.6}, {"order": "spins opposed in none of the Pu–Pu pairs at 6.66 Å, all at 6.75 Å and all at 8.47 Å", "energy_meV_per_magnetic_atom": -1.3}, {"order": "spins opposed in none of the Pu–Pu pairs at 6.66 Å, all at 6.75 Å and none at 8.47 Å", "energy_meV_per_magnetic_atom": -1.3}, {"order": "parallel spins", "energy_meV_per_magnetic_atom": 0}]}, "structure": {"cell": {"a": 6.664, "b": 6.746, "c": 8.47, "alpha": 72.74, "beta": 91.36, "gamma": 78.81}, "sites": [["Na", "1a", 0, 0, 0], ["Li", "2i", 0.4575, 0.3476, 0.1643], ["Pu", "1b", 0, 0, 0.5], ["Br", "2i", 0.0889, 0.2687, 0.2101], ["Br", "2i", 0.1415, 0.2243, 0.6717], ["Br", "2i", 0.3736, 0.7498, 0.536], ["Br", "2i", 0.4013, 0.7385, 0.0775]], "relaxed_in": "r²SCAN+rVV10", "starting_structure": "a calculated one from the Alexandria database"}, "ground_state": {"method": "r²SCAN+rVV10", "program": "dft", "energy_above_hull_meV_per_atom": 100}, "notes_on_the_results": {"notes": ["By their coarse meshes of k-points, the list's energies can be several meV off.", "The crystal's relaxation moved far from the starting structure.", "Spins are opposed in all of the Pu–Pu pairs at 6.66 Å and in none at 6.75 Å. The spins form alternating (100) layers, 6.5 Å apart. With its spins parallel, the net moment is 3.00 μB per formula unit, which counts the spin outside the spheres too.", "This is the lowest state found from 12 collinear starts. The list's distances and energies, per Pu, are from rougher runs with fewer k-points, on the structure relaxed from parallel spins. With the full k-points, and relaxed only where that promised a gain, this state lies 2.0 meV per Pu below parallel spins. Relaxing this order promised next to no gain, so its structure is the one to which the parallel start relaxed. The list leaves out further states, from −0.8 up."]}}